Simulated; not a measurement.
{"property": "migration barrier of a dopant or an impurity", "host": "ZrO2", "host_structure": "monoclinic", "guest": "Ca", "defect": "interstitial Ca", "charge": 2, "unpaired_electrons": 0, "choice_of_charge": "Only this charge was tried. It needn't be the stable one at a given Fermi level.", "definition": "The highest point of the lowest path that was found on which the guest can travel without end in at least one direction, counted from the defect's lowest form (a form is a relaxed local minimum), at a fixed charge and spin. As for diffusion in equilibrium, the path needn't pass through that form, though a guest that starts there has to get out of it first. The guest may take a host atom's site while that atom stays beside it (within 3.3 Å for the lowest form, unless the path has a lower one, and about 4.7 Å on the way, or 0.3 Å more in the larger cell). It leaves out the energy to form the defect, and any trapping at others.", "method": "Plane-wave PAW DFT in our DFT code, on the host's r²SCAN lattice, with the supercell fixed and all atoms free. Forms were relaxed from many starts and joined by climbing-image elastic bands, in r²SCAN at 420 eV, in 96 sites with one mean-value k-point. The search then went on from its low forms and hops in 240 sites with the Γ point. In all it took 121 relaxations and 77 bands in r²SCAN. r²SCAN's barrier is from single points on the deciding structures, at 520 eV with one mean-value k-point. HSE06's adds to each of those the change from r²SCAN to HSE06 in the 96-site cell, where both relaxed the forms and the bands. HSE06 had no search of its own. The barrier has no spin polarisation. Single points at 420 eV, with the searches' k-points, then tested the lowest form and the highest saddle against r²SCAN's triplet and, if that lay under 2.5 eV above, against a start with opposite spins. Warnings about magnetism can come from those. A charged cell has a uniform background, and no correction, which would nearly cancel in a barrier. There is no zero-point, thermal, spin–orbit or added dispersion term.", "known_errors": "Against measured barriers of interstitials, r²SCAN missed 13 in covalent semiconductors, mostly silicon, by 0.11 eV on average (at worst 0.75 too low); 5 of H, Li and He in TiO₂, SnO₂ and In₂O₃ by 0.42 eV on average (at worst 1.15 too low); and 10 loosely measured ones, most in nitrides, by 0.43 eV on average (at worst 1.15 too low). HSE06 did about as well. None was of a halogen or in HfO₂, ZrO₂ or Al₂O₃, and a measured barrier can include trapping or be along a harder direction. The search can miss a lower form or path. A second one, with other random starts and twice the effort, moved 3 of 97 barriers by over 0.1 eV. VASP, on the same structures, came within 0.02 eV of 18 r²SCAN barriers of closed-shell defects in hosts with a gap, on average, and 0.11 at worst.", "migration_barrier_eV": {"r2SCAN": 2.18, "HSE06": 2.07}, "r2SCAN_barrier_is_for_travel": "within the (-1 0 2) plane", "directions": {"about": "These are r²SCAN's as relaxed, and those by extent count from form A. Directions and planes are in the conventional cell, and stand for their equivalents, which together may span more dimensions than one path does. All but the lowest had a lighter search, and so are upper bounds.", "r2SCAN_barriers_by_extent_of_travel_eV": {"within the (-1 0 2) plane": 2.18, "in all three dimensions": 2.42}}, "path": {"about": "Structures and energies here are r²SCAN's as relaxed, before the final single points, and energies count from form A. A letter stands for all of a form's copies by symmetry, and a hop may be taken either way. Up to five of the lowest forms are listed, with those on the path. Other atoms than those named may lie well off their sites.", "forms": {"A": {"r2SCAN_energy_eV": 0.0, "is": "Ca between the sites. Nearest to the guest are 5 O at 2.10 to 2.29 Å, 1 O at 2.58 Å and 1 Zr at 2.60 Å."}, "B": {"r2SCAN_energy_eV": 0.39, "is": "Ca 0.6 Å from a site of Zr, with a displaced Zr atom 2.5 Å from it. Nearest to the guest are 3 O at 2.10 to 2.14 Å, 4 O at 2.39 to 2.52 Å and 1 Zr at 2.55 Å."}, "C": {"r2SCAN_energy_eV": 1.1, "is": "Ca 0.4 Å from a site of Zr, with a displaced Zr atom 2.9 Å from it. Nearest to the guest are 7 O at 2.17 to 2.39 Å."}, "D": {"r2SCAN_energy_eV": 1.29, "is": "Ca on a site of Zr, with a displaced Zr atom 2.9 Å from it. Nearest to the guest are 7 O at 2.12 to 2.56 Å."}, "E": {"r2SCAN_energy_eV": 1.43, "is": "Ca between the sites. Nearest to the guest are 6 O at 2.04 to 2.49 Å."}, "F": {"r2SCAN_energy_eV": 1.7, "is": "Ca between the sites. Nearest to the guest are 6 O at 2.10 to 2.39 Å."}}, "hops": [{"hop": 1, "between": ["A", "F"], "largest_moves": "Zr by 1.5 Å and Ca by 1.2 Å", "r2SCAN_energies_along_it_eV": [0.0, 0.27, 1.34, 2.08, 1.84, 1.7]}, {"hop": 2, "between": ["F", "B"], "largest_moves": "Ca by 1.9 Å", "r2SCAN_energies_along_it_eV": [1.7, 1.81, 1.46, 0.65, 0.39]}, {"hop": 3, "between": ["E", "B"], "largest_moves": "Ca by 2.4 Å", "r2SCAN_energies_along_it_eV": [1.43, 1.71, 2.18, 1.62, 0.72, 0.39], "is_the_highest": true}, {"hop": 4, "between": ["A", "E"], "largest_moves": "Zr by 1.5 Å", "r2SCAN_energies_along_it_eV": [0.0, 0.16, 0.88, 1.4, 1.66, 1.53, 1.43]}], "a_sequence_of_hops_that_repeats": [1, 2, 3, 4], "at_the_highest_saddle": "Nearest to the guest are 3 O at 2.06 to 2.12 Å and 1 O at 2.45 Å."}, "r2SCAN_as_relaxed_by_sites_in_the_supercell_eV": {"96": 2.22, "240": 2.18, "96, for the larger cell's form and saddle": 2.22}, "structures": {"about": "The cells are the host's r²SCAN ones. The atoms are those within 4.5 Å of the guest, in Å from it, as r²SCAN relaxed them. The saddle needn't lie beside the lowest form.", "space_group": "P2_1/c (14)", "conventional_cell_ang": [[5.154, 0.0, 0.0], [0.0, 5.226, 0.0], [-0.872, 0.0, 5.259]], "supercell_ang": [[-3.41, 10.451, -10.518], [3.41, 10.451, 10.518], [14.59, 0.0, 5.259]], "lowest_form": ["Ca 0.00 0.00 0.00", "O 1.20 -1.62 -0.56", "O 0.68 1.21 -1.57", "O -1.80 -1.09 0.57", "O 0.07 1.92 1.17", "O 0.60 -0.66 2.11", "O -1.22 -1.08 -2.01", "Zr -1.31 0.47 2.19", "O -2.19 1.43 0.27", "Zr 2.52 -0.01 -1.33", "Zr -0.69 2.75 -0.78", "Zr -0.66 -2.78 -0.79", "Zr -2.97 -0.02 -1.15", "Zr 1.87 -2.23 1.43", "O 2.92 1.44 0.20", "O -1.75 1.58 -2.37", "Zr -0.19 0.46 -3.40", "O 0.12 -3.30 1.13", "O 1.58 -0.65 -3.13", "O 3.45 -1.07 0.42", "Zr 1.81 3.03 1.45", "O 1.05 3.73 -0.45", "O -0.37 1.10 3.86", "O -2.24 -1.11 3.19", "O 2.48 1.53 2.84", "Zr -3.37 -2.20 1.48", "Zr 1.41 -0.03 4.06", "O -2.78 1.61 2.97", "O -2.24 -3.78 0.23", "O -4.09 -1.54 -0.46", "O 2.95 -1.15 3.05", "O 3.43 1.54 -2.45", "Zr 4.08 0.42 1.85", "O 0.53 -4.22 -1.48"], "highest_saddle": ["Ca 0.00 0.00 0.00", "O 1.39 0.21 -1.51", "O 0.58 -0.59 1.92", "O -2.02 0.03 0.67", "O -0.96 -0.36 -2.22", "O 1.60 -2.21 -0.30", "Zr -0.68 1.02 2.47", "O -1.18 2.39 0.78", "Zr 0.81 -1.70 -2.05", "Zr -2.51 1.40 -0.88", "O -0.76 2.34 -1.88", "O 1.56 2.69 -0.18", "O -1.32 -2.88 0.76", "Zr 2.30 -1.66 1.77", "O 1.13 2.04 2.51", "Zr 2.96 1.41 -1.00", "Zr 0.34 1.07 -3.24", "O 3.42 -0.11 0.47", "O -0.78 -2.92 -2.01", "Zr -2.76 -1.67 1.70", "O -2.19 -0.23 3.27", "Zr -0.12 3.92 -0.49", "O 1.51 -0.71 -3.80", "O 2.09 2.08 -2.92", "O 1.21 -3.29 2.34", "O -3.58 -2.34 -0.21", "O -4.13 0.25 -1.23", "O 0.07 0.44 4.34", "O 3.02 -0.19 3.14", "Zr -2.00 -1.71 -3.61"]}, "warnings_in_any_run_including_those_set_aside": {"cutoff_below_recommended": "The cutoff of 420 eV is below the recommended 500 eV.", "neb_end_point": "The first end point is at least 0.381 eV higher than another geometry on the same side of the energy maximum, so the barrier from this end point is underestimated."}, "run_times": ["a first look at one charge, with several r²SCAN relaxations side by side, in our DFT code (97 atoms): 199 s on 16 vCPUs (AMD EPYC).", "a stretch of the search, which is many r²SCAN relaxations and elastic bands, in our DFT code, 3 runs (97 to 241 atoms): 1,214 to 5,143 s each on 16 vCPUs (AMD EPYC).", "r²SCAN single point, in our DFT code, 2 runs (97 atoms): 27 to 50 s each on 16 vCPUs (AMD EPYC).", "r²SCAN single point, at the higher cutoff and on the finer mesh, in our DFT code, 5 runs (241 atoms): 58 to 77 s each on 16 vCPUs (AMD EPYC).", "relaxations in r²SCAN and then in HSE06, in our DFT code (97 atoms): 95 s on 16 vCPUs (AMD EPYC).", "elastic bands in r²SCAN and then in HSE06, with their ends' relaxations, in our DFT code, 4 runs (97 atoms): 339 to 455 s each on 16 vCPUs (AMD EPYC).", "HSE06 single point, in our DFT code (97 atoms): 68 s on 16 vCPUs (AMD EPYC).", "r²SCAN single points that test a closed shell against spin-polarised states, in our DFT code, 3 runs (97 to 241 atoms): 57 to 177 s each on 16 vCPUs (AMD EPYC)."]}